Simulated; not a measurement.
{"formula": "C10H8Cl2MnN2", "space_group": "Pban", "property": "lattice thermal conductivity", "of": {"temperature_K": 600}, "method": {"name": "the phonons' Boltzmann equation with three-phonon, four-phonon and isotope scattering but none by spins, and wave-like tunnelling between branches, on forces from r²SCAN+rVV10", "program": "The DFT code, phono3py 4.13 and FourPhonon 1.3, with our own scripts for the force constants", "known_error": "In our tests near 300 K, some in PBEsol, crystals that were too anharmonic for this method or had imaginary modes came out at 0.3 to 4 times the measured value."}, "notes": ["The forces are those of the antiferromagnetic state that was calculated, at 0 K. Heat that the spins carry is left out, and so is their scattering of phonons. That scattering would lower the lattice's part, above all where the spins are disordered. In our test at 300 K, MnF₂, MnO and MnTe, and NiO and Fe₂O₃ with a U, came out at 0.7 to 1.4 times their measured conductivities, but Cr₂O₃ at 3.4 times.", "An element's sites are numbered in the order in which the structure lists them.", "Wavevectors q are in the reciprocal axes of the conventional cell.", "The remaining notes are on the crystal's structure and ground state.", "Without a U, the gap in r²SCAN+rVV10 of a compound with moments on an open d shell can be several times too narrow.", "r²SCAN+rVV10 can choose the wrong magnetic order, or give one to a crystal that really has none."], "caution": "Some of these results are doubtful; see the notes after them.", "structure": {"origin_choice": 2, "cell": {"a": 11.564, "b": 11.894, "c": 3.632}, "sites": [["N", "4g", 0.0557, 0.25, 0], ["H", "8m", 0.0468, 0.0844, 0.1616], ["H", "8m", 0.1671, 0.576, 0.1669], ["Mn", "2a", 0.25, 0.25, 0], ["C", "4g", 0.6864, 0.25, 0], ["C", "8m", 0.0043, 0.6573, 0.0869], ["C", "8m", 0.1238, 0.6533, 0.0887], ["Cl", "4j", 0.25, 0.1013, 0.5]], "relaxed_in": "r²SCAN+rVV10", "starting_structure": "a measured one from the Crystallography Open Database"}, "values": {"conductivity_W_per_m_K": null}, "ground_state": {"method": "r²SCAN+rVV10", "program": "dft", "energy_above_hull_meV_per_atom": 186, "magnetic_order": "antiferromagnetic"}, "notes_on_the_results": {"notes": ["The conductivity isn't settled, since the calculation gives its phonons a mean width of 25.5% of their frequencies, counting none as over 100%, which is too wide for the method, whose limit is 8%. That width may be the method's error, since the crystal has stiff bonds, with phonons up to 3174 cm⁻¹, and where such bonds swing, as in a molecular ion, this method can overstate four-phonon scattering. Without four-phonon scattering, whose calculated rates are unsure once they are so high, the mean width would be 2.2%. The fitted force constants give no imaginary phonon.", "Much of the heat would pass by tunnelling between modes, which this method overestimates in a crystal of weakly bound layers, chains or molecules. The solution itself came to 1.36 W/(m K), as a mean over directions. That and the figures below may be far off, and count as no values. In our tests, crystals that were too anharmonic mostly came out at 0.4 to 0.9 times their measured conductivities, but CuI at 4 times. The force constants were fitted to the forces in 18 randomly displaced supercells, with Born charges found by perturbation theory with PBEsol+U, on the crystal as relaxed in that, with a U of 3.9 eV on Mn.", "By direction, the solution came to 1.79 W/(m K) along a, 1.81 along b and 0.50 along c. The lowest isn't settled, since much of it is tunnelling between modes, which this method overestimates across weakly bound layers or chains.", "The heat capacity is 2.47 MJ/(m³ K). In displacements as large as classical thermal motion's, the cubic forces are 17% of the harmonic ones. The strongest bonds set that figure, which says little of a loosely held atom. Over all the modes, most of which carry little heat, the phonons' widths are on average 25.5% of their frequencies, and would be 2.2% without four-phonon scattering. Four-phonon collisions make 48% of the scattering of those that carry the heat.", "Half of the heat is carried by phonons below 57 cm⁻¹, and nine tenths below 193, in a spectrum that reaches 3174 and whose widest gap runs from 1639 to 3156. Half is carried by free paths of over 1.4 nm, in modes that hold 1.3% of the heat capacity. Half is carried by phonons that are faster than 2.1 km/s, and half by those that live longer than 0.61 ps. These medians follow whichever modes still carry the heat, so more scattering can raise them.", "By frequency, in steps of 25 cm⁻¹ from zero, the shares of the heat are 19, 28, 9, 8, 4, 3, 6, 14, 4 and 2%, with 3% above 250. By branch, counted from the lowest at each wavevector, the first 6 carry 23, 19, 7, 1, 4 and 2%, and the other 132 together 43%.", "These are the 8 modes with the largest shares of the heat on this mesh of 99 wavevectors, each with its number of equivalent wavevectors, its frequency, speed and lifetime, and their joint share: branch 2 at q = (1/3, 0, 0), ×2, 18 cm⁻¹, 2.4 km/s, 8.5 ps, 8.3%; branch 1 at q = (1/3, 0, 1/11), ×4, 26 cm⁻¹, 2.7 km/s, 3.9 ps, 7.5%; branch 1 at q = (1/3, 1/3, 1/11), ×8, 33 cm⁻¹, 2.2 km/s, 1.5 ps, 3.2%; branch 2 at q = (1/3, 0, 1/11), ×4, 36 cm⁻¹, 3.7 km/s, 0.63 ps, 2.2%; branch 3 at q = (0, 1/3, 1/11), ×4, 31 cm⁻¹, 2.2 km/s, 1.8 ps, 2.2%; branch 1 at q = (1/3, 0, 2/11), ×4, 39 cm⁻¹, 2.3 km/s, 2.0 ps, 2.1%; branch 25 at q = (1/3, 1/3, 5/11), ×8, 177 cm⁻¹, 3.7 km/s, 0.37 ps, 2.0%; branch 1 at q = (0, 0, 1/11), ×2, 9 cm⁻¹, 1.3 km/s, 9.1 ps, 2.0%. The modes nearest Γ also stand for the longer waves that the mesh misses, so their shares, and those of the lowest frequencies, depend on the mesh. The four-phonon rates are sampled at random, so the lifetime and share of a mode that is scattered mostly that way can be far off.", "It would be 57% higher without four-phonon scattering, the same with one isotope of each element, and the same by relaxation times, which treat every collision as resisting the flow. Tunnelling between modes gives 84% of it, or 1.2 W/(m K), which is left out of the shares of the heat above. Our own correction for the longest sound waves, which phono3py's mesh samples poorly, gives 2% of the conductivity. In grains of 100 nm, whose walls scatter every phonon, it is 1.35 W/(m K), or 99% as much. That includes 1.2 W/(m K) of tunnelling, which was calculated again with the walls' scattering added to the modes' widths. Of the heat in those grains, tunnelling aside, half is carried below 65 cm⁻¹ and nine tenths below 194, and the lowest three branches carry 47%. Tunnelling isn't calculated again for the mean values without four-phonon scattering and with one isotope of each element, but is held at 1.2 W/(m K).", "By the fitted force constants, the lowest optical mode at Γ is 34 cm⁻¹, moving the atoms mostly along a, with 42% of its kinetic energy on C (17% on C3 and 17% on C2), 24% on Cl and 21% on Mn; and the lowest mode of the waves that double the cell, at q = (0, 1/2, 0), is 13 cm⁻¹, with 43% of its kinetic energy on C (17% on C2 and 17% on C3), 24% on Cl and 21% on Mn. Under 40 cm⁻¹ the fit can be off by tens of cm⁻¹, and can hide a weak instability. A mode can be low because its atoms are heavy, so these shares needn't show which atom is held most loosely.", "At 600 K its phonons are strongly damped. Heat then also shifts their frequencies, which is left out, and can change the value by a third or more. The widths and the four-phonon share may be too high, and the conductivity too low, since the crystal has stiff bonds, with phonons up to 3174 cm⁻¹, and where such bonds swing, as in a molecular ion, this method can overstate four-phonon scattering. Hydrogen's zero-point motion is large, and its effect on the force constants is left out. In our test, r²SCAN gave LiH 1.5 times its measured conductivity, and NaH 3 times a pressed pellet's.", "In its harmonic spectrum, by frozen waves, a mode at Γ or on the zone's boundary is too soft, beside the calculation's noise, to be sure of its frequency or that it's real."]}, "run_times": {"this_property": ["Drawing of randomly displaced supercells: 8 s on 4 vCPUs (AMD EPYC).", "r²SCAN+rVV10 single point, 22 runs (spin-polarised): from 36 s (368 atoms, 1 k-point) to 6.3 min (460 atoms, 2×2×2 k-mesh) on 16 vCPUs (AMD EPYC), summing to 34 min.", "PBEsol+U single point (92 atoms, 8 k-points, spin-polarised): 14 s on 16 vCPUs (AMD EPYC).", "PBEsol+U relaxation, 2 runs (92 atoms, spin-polarised): 33 s (54 k-points, 2 steps) and 48 s (8 k-points, 11 steps) on 16 vCPUs (AMD EPYC).", "PBEsol+U single point with band energies, 2 runs (92 atoms, 54 k-points, spin-polarised): 51 s (bands at 31 k-points) and 75 s (bands at 47 k-points) on 16 vCPUs (AMD EPYC).", "PBEsol+U DFPT permittivity and Born charges with their ground state (92 atoms, 16 k-points, further k-points of its own for the field's response, spin-polarised): 2.3 min on 16 vCPUs (AMD EPYC).", "phono3py and FourPhonon, phonon Boltzmann transport with three-phonon scattering and randomly sampled four-phonon processes, after a fit of force constants to given forces (46 atoms, 99 three-phonon q-points): 7.8 min on 16 vCPUs (AMD EPYC).", "Together these used 13 vCPU-hours."]}}